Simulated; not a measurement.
{"formula": "C6H3ClN2O4", "space_group": "P2_12_12_1", "property": "relaxed structure and formation energy", "method": {"name": "r²SCAN+rVV10", "program": "dft", "known_error": "On molecular and organic crystals with hydrogen in our tests, none with a Hubbard U, it put 14 formation energies 0.1 eV per atom below their measured enthalpies, and made volumes 5% too small, on average. Its competing phases and elements may have used any of our builds. Put on one zero, their energies agreed within 0.13 meV per atom in nine of ten, but about one magnetic run in fifty ended in another state."}, "notes": ["A learned potential took the relaxation's first steps, and DFT finished it. No distortion of lower symmetry was looked for, except any that an order of spins or orbitals brings, so the crystal may be unstable against one.", "The hull is built from a list of measured and predicted phases of these elements, in the same method. Most of those were relaxed by a learned potential and then loosely by DFT, which in a few left the potential's cell as it was.", "The cohesive energy is relative to free atoms, and not to free molecules.", "An organic compound can lie far above the hull and still keep, since its bonds change only over high barriers.", "The groups are judged by their atoms' distances, and leave out bonds to metals.", "A label such as C1 counts that element's sites, in the structure's order.", "The formation energy is relative to graphite, H₂ molecules, O₂ molecules, N₂ molecules and Cl₂ molecules.", "Our list of phases has no other structure of this formula, so none was compared.", "In a crystal of molecules, the gap in r²SCAN+rVV10 was typically 35 to 45% narrower than by G₀W₀ in our tests."], "structure": {"cell": {"a": 5.475, "b": 11.609, "c": 11.632}, "sites": [["C", "4a", 0.0799, 0.0818, 0.3864], ["C", "4a", 0.088, 0.36, 0.1632], ["C", "4a", 0.1077, 0.9051, 0.2759], ["C", "4a", 0.1123, 0.5349, 0.0528], ["C", "4a", 0.1893, 0.0155, 0.3012], ["C", "4a", 0.197, 0.4244, 0.0771], ["H", "4a", 0.1411, 0.1687, 0.4039], ["H", "4a", 0.1522, 0.2732, 0.1786], ["H", "4a", 0.1985, 0.8549, 0.2103], ["O", "4a", 0.0211, 0.1989, 0.944], ["O", "4a", 0.0402, 0.3839, 0.477], ["O", "4a", 0.1098, 0.6702, 0.9083], ["O", "4a", 0.108, 0.6072, 0.4052], ["N", "4a", 0.1148, 0.6306, 0.5078], ["N", "4a", 0.2369, 0.6116, 0.972], ["Cl", "4a", 0.069, 0.9272, 0.7261]], "relaxed_in": "r²SCAN+rVV10", "before_relaxation": {"source": "a measured one from the Crystallography Open Database", "space_group": "P2_12_12_1", "cell": {"a": 5.524, "b": 11.778, "c": 11.939}, "sites": [["C", "4a", 0.076, 0.0829, 0.3857], ["C", "4a", 0.0859, 0.3632, 0.161], ["C", "4a", 0.105, 0.9092, 0.2782], ["C", "4a", 0.1122, 0.5357, 0.0542], ["C", "4a", 0.1833, 0.0182, 0.3025], ["C", "4a", 0.192, 0.4261, 0.0771], ["H", "4a", 0.1305, 0.1578, 0.401], ["H", "4a", 0.1427, 0.2888, 0.1773], ["H", "4a", 0.1809, 0.8665, 0.2207], ["O", "4a", 0.0165, 0.1945, 0.9448], ["O", "4a", 0.044, 0.3862, 0.4771], ["O", "4a", 0.1082, 0.6662, 0.9105], ["O", "4a", 0.1202, 0.6076, 0.4077], ["N", "4a", 0.1218, 0.6286, 0.5084], ["N", "4a", 0.2351, 0.6097, 0.9733], ["Cl", "4a", 0.0794, 0.9243, 0.7279]]}}, "values": {"formation_energy_eV_per_atom": -0.089, "energy_above_hull_meV_per_atom": 638, "cohesive_energy_eV_per_atom": 4.81, "band_gap_eV": 2.37, "gap_is_direct": false, "least_direct_gap_eV": 2.5, "density_g_per_cm3": 1.82, "volume_Å3_per_atom": 11.55, "magnetic_order": "none", "covalent_groups_of_non_metals_per_formula_unit": {"C6H3ClN2O4": 1}, "dimensions_of_bonding": 0, "is_polar": false, "nearest_neighbours_Å": {"C–H": 1.08, "O–N": 1.22, "C–C": 1.38, "C–Cl": 1.72}, "neighbours": {"C1, C2 and C3": "1 H at 1.08 Å and 2 C at 1.38 to 1.39 Å (C–C–C 118 to 120°)", "C4 and C6": "2 C at 1.38 to 1.39 Å and 1 N at 1.46 Å", "C5": "2 C at 1.39 Å (122° apart) and 1 Cl at 1.72 Å", "H1, H2 and H3": "1 C at 1.08 Å", "O1, O2, O3 and O4": "1 N at 1.22 Å", "N1 and N2": "2 O at 1.22 Å (125° apart) and 1 C at 1.46 Å", "Cl": "1 C at 1.72 Å"}, "lowest_mixture_of_other_formulas": [{"formula": "CO2", "space_group": "Pa-3", "share_of_atoms": 0.375, "formation_energy_eV_per_atom": -1.384, "structure_is_from": "the Materials Project"}, {"formula": "NH4Cl", "space_group": "P-43m", "share_of_atoms": 0.281, "formation_energy_eV_per_atom": -0.706, "structure_is_from": "the Materials Project"}, {"formula": "C", "share_of_atoms": 0.245}, {"formula": "N2", "space_group": "P4_2/mnm", "share_of_atoms": 0.078, "formation_energy_eV_per_atom": -0.047, "structure_is_from": "the Materials Project"}, {"formula": "C2Cl6", "space_group": "Pnma", "share_of_atoms": 0.021, "formation_energy_eV_per_atom": -0.301, "structure_is_from": "the Materials Project"}], "energy_above_that_mixture_meV_per_atom": 638}, "measured": ["Measured at 150 K: a = 5.524 Å, b = 11.778 Å and c = 11.939 Å (Barnett et al., Crystal Growth & Design, 2008; COD 4503062). The relaxed volume is 4.8% smaller. In the measured cell, the relaxed fractional coordinates put every atom but H within 0.08 Å of its measured place, and every H within 0.21 Å. A measured place of H is often rough, above all where it was found with X-rays, which hardly see H and put it too near the atom that it is bonded to.", "Measured: volume 12.14 Å³/atom (150 K, diffraction)."], "notes_on_the_results": {"notes": ["The strongest bonds, judged by their lengths, form separate C₆H₃O₄N₂Cl groups, and the shortest contact between those is H–O at 2.32 Å. Between atoms other than H it is O–N at 2.91 Å.", "No moments survive from a start with parallel spins.", "The band gap is indirect, from Γ to the zone-boundary point k = (0.5, 0, 0). The least direct gap lies at Γ. Here k is in the reciprocal axes of the conventional cell."]}, "run_times": {"relaxation_and_ground_state": ["The learned potential PET-MAD, first guess at the structure, which DFT may not use (64 atoms): 25 s on 4 vCPUs (AMD EPYC).", "r²SCAN+rVV10 single point (64 atoms, 12 k-points, spin-polarised): 19 s on 16 vCPUs (AMD EPYC).", "r²SCAN+rVV10 relaxation, 2 runs (64 atoms): 23 s (72 k-points, 2 steps) and 63 s (12 k-points, 12 steps) on 16 vCPUs.", "r²SCAN+rVV10 single point with band energies, 2 runs (64 atoms, 12 k-points): 10 s (bands at 8 k-points) and 24 s (bands at 50 k-points) on 16 vCPUs (AMD EPYC).", "Together these used 39 vCPU-minutes."]}}